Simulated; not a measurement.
{"formula": "Ca2MgAu3Ge4", "space_group": "P-4m2", "property": "relaxed structure and formation energy", "method": {"name": "r²SCAN", "program": "our DFT code", "known_error": "On alloys and other crystals with few anions or none in our tests, it missed measured formation enthalpies by 0.05 eV per atom and volumes by 1.5% on average. Its competing phases and elements may have used any of our builds. Put on one zero, their energies agreed within 0.13 meV per atom in nine of ten, but about one magnetic run in fifty ended in another state."}, "notes": ["A learned potential took the relaxation's first steps, and DFT finished it. No distortion of lower symmetry was looked for, except any that an order of spins or orbitals brings, so the crystal may be unstable against one.", "The values with spin–orbit coupling rest on a further run, with no atom moved. All the others leave it out. In our tests on six compounds, our DFT code and VASP differed by 0.01 eV per atom on average in the coupling's effect on the formation energy.", "The hull is built from a list of measured and predicted phases of these elements, in the same method. Most of those were relaxed by a learned potential and then loosely by DFT, which in a few left the potential's cell as it was.", "In our tests the cohesive energies of 22 transition metals missed by 0.4 eV per atom on average, and a compound carries its elements' errors in proportion.", "The states at the Fermi level are averaged over about 0.1 eV.", "A label such as Au1 counts that element's sites, in the structure's order.", "The formation energy is relative to fcc Ca, hcp Mg, fcc Au and diamond Ge.", "Our list of phases has no other structure of this formula, so none was compared."], "values": {"formation_energy_eV_per_atom": -0.499, "energy_above_hull_meV_per_atom": 96, "cohesive_energy_eV_per_atom": 3.67, "band_gap_eV": 0.0, "states_at_fermi_level_per_eV_per_atom": 0.31, "unenhanced_sommerfeld_coefficient_mJ_per_K2_per_mol_of_atoms": 0.73, "density_g_per_cm3": 7.96, "volume_Å3_per_atom": 20.56, "magnetic_order": "none", "formation_energy_with_spin_orbit_eV_per_atom": -0.518, "band_gap_with_spin_orbit_eV": 0.0, "states_at_fermi_level_with_spin_orbit_per_eV_per_atom": 0.3, "dimensions_of_bonding": 3, "is_polar": false, "nearest_neighbours_Å": {"Au–Ge": 2.49, "Mg–Ge": 2.68, "Ca–Ge": 3.23}, "neighbours": {"Ca": "8 Ge (4 at 3.23 and 4 at 3.57 Å), 6 Au (4 at 3.26 and 2 at 3.55 Å) and 2 Mg at 3.55 Å", "Mg": "4 Ge at 2.68 Å, 4 Au at 3.00 Å and 4 Ca at 3.55 Å", "Au1": "4 Ge at 2.68 Å, 4 Mg at 3.00 Å and 4 Ca at 3.55 Å", "Au2": "5 Ge (1 at 2.49 and 4 at 2.65 Å) and 4 Ca at 3.26 Å", "Ge1 and Ge2": "4 Au at 2.65 Å, 4 Ge at 3.00 Å and 4 Ca at 3.57 Å [distorted cuboctahedron]", "Ge3": "3 Au (1 at 2.49 and 2 at 2.68 Å), 2 Mg at 2.68 Å and 4 Ca at 3.23 Å"}, "lowest_mixture_of_other_formulas": [{"formula": "CaAuGe", "space_group": "Pnma", "share_of_atoms": 0.6, "formation_energy_eV_per_atom": -0.788, "structure_is_from": "the Materials Project"}, {"formula": "MgAu", "space_group": "Pm-3m", "share_of_atoms": 0.2, "formation_energy_eV_per_atom": -0.61, "structure_is_from": "the Materials Project"}, {"formula": "Ge", "share_of_atoms": 0.2}], "energy_above_that_mixture_meV_per_atom": 96}, "structure": {"cell": {"a": 4.239, "c": 11.438}, "sites": [["Ca", "2g", 0, 0.5, 0.2486], ["Mg", "1a", 0, 0, 0], ["Au", "1b", 0.5, 0.5, 0], ["Au", "2g", 0, 0.5, 0.639], ["Ge", "1c", 0.5, 0.5, 0.5], ["Ge", "1d", 0, 0, 0.5], ["Ge", "2g", 0, 0.5, 0.8568]], "relaxed_in": "r²SCAN", "before_relaxation": {"source": "a calculated one from the Alexandria database", "space_group": "P-4m2", "cell": {"a": 4.308, "c": 11.463}, "sites": [["Ca", "2g", 0, 0.5, 0.247], ["Mg", "1a", 0, 0, 0], ["Au", "1b", 0.5, 0.5, 0], ["Au", "2g", 0, 0.5, 0.6389], ["Ge", "1c", 0.5, 0.5, 0.5], ["Ge", "1d", 0, 0, 0.5], ["Ge", "2g", 0, 0.5, 0.8578]]}}, "notes_on_the_results": {"notes": ["No lower state came from starting with parallel spins."]}, "run_times": {"relaxation_and_ground_state": ["The learned potential PET-MAD, first guess at the structure, which DFT may not use (10 atoms): 10 s on 4 vCPUs (AMD EPYC).", "Our DFT code, r²SCAN single point, 5 runs (10 atoms): from 17 s (144 k-points, light settings) to 52 s (432 k-points) on 4 vCPUs (Intel Xeon), summing to 2.7 min.", "Our DFT code, r²SCAN relaxation (10 atoms, 196 k-points, 5 steps): 12 s on 16 vCPUs (Intel Xeon).", "Our DFT code, r²SCAN single point with band energies (10 atoms, 256 k-points, bands at 121 k-points): 26 s on 16 vCPUs (Intel Xeon).", "Our DFT code, r²SCAN single point with density of states (10 atoms, 147 k-points, 1,176-point k-mesh for the density of states): 14 s on 16 vCPUs (Intel Xeon).", "Our DFT code, r²SCAN+SOC single point with density of states (10 atoms, 147 k-points, 1,176-point k-mesh for the density of states): 2.3 min on 16 vCPUs (Intel Xeon).", "Together these used 63 vCPU-minutes."]}}